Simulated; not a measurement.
{"formula": "LiCePu2S4", "space_group": "P2/m", "property": "magnetic ground state among collinear orders", "method": {"name": "r²SCAN", "program": "dft", "known_error": "On compounds of Ce, Yb and the actinides in our tests, it told rightly whether a magnet has a net moment or is an antiferromagnet in 29 of 41, and gave moments to 30 of 43 that have no magnetic order."}, "notes": ["The moments are spins alone, and a site's is that within a sphere whose radius is about 0.4 of its atom's shortest bond.", "A label such as Pu1 counts that element's sites, in the structure's order.", "The values with spin–orbit coupling rest on a further run, with no atom moved and the spins started along c. All the others leave it out. A small change in Ce's spin doesn't show that the coupling matters little.", "r²SCAN leaves the 4f electron of trivalent Ce at the Fermi level, which can make an insulator a metal. A partly filled 4f shell has several states in r²SCAN, and a calculation can end in one that is up to 0.1 eV per atom above the lowest.", "A partly filled 5f shell has several states in r²SCAN, and a calculation can end in one that is up to 0.1 eV per atom above the lowest, with another gap and another ranking of the magnetic orders. In our tests, r²SCAN's volumes for metals with moments on plutonium ran from 6% too small to 10% too large.", "The moments on plutonium are the spins alone, without the orbital moment, which opposes the spin and is usually as large or larger. The real moments on plutonium, and their order, may be quite different, and in many such metals they vanish. With five 5f electrons plutonium's real moment is about 1 μB at most, and with six it is zero, so a larger spin here doesn't mean a larger real moment.", "DFT can miss strong correlation in the 5f bands of plutonium, so the real states at the Fermi level may be quite different.", "r²SCAN can give a metal moments that are too large, or that the real one lacks, and can choose the wrong order.", "The moment on Ce is the spin alone, without the orbital moment, which opposes the spin and is usually larger."], "caution": "Some of these results are doubtful; see the notes after them.", "structure": {"cell": {"a": 7.026, "b": 3.997, "c": 6.842, "beta": 109.05}, "sites": [["Li", "1a", 0, 0, 0], ["Ce", "1f", 0, 0.5, 0.5], ["Pu", "1e", 0.5, 0.5, 0], ["Pu", "1g", 0.5, 0, 0.5], ["S", "2m", 0.2511, 0, 0.7577], ["S", "2n", 0.2473, 0.5, 0.2447]], "relaxed_in": "r²SCAN", "starting_structure": "a calculated one from the Alexandria database"}, "values": {"magnetic_order": "antiferromagnetic", "kind_of_order_is_decided_in_this_method": true, "net_moment_μB_per_formula_unit": 0.0, "site_moments_μB": {"Ce": [0.98, -0.98], "Pu1": [4.95, -4.95], "Pu2": [5.01, -5.01], "S1": [0.04, -0.04], "S2": [0.04, -0.04]}, "with_spin_orbit": {"sizes_of_spin_moments_μB": {"Ce": 0.95, "Pu": 4.77}}, "without_it_on_the_same_k_points": {"sizes_of_spin_moments_μB": {"Ce": 0.96, "Pu": 4.98}}, "list_of_orders": [{"order": "the ground state's order (spins opposed in none of the Pu1–Pu2 pairs at 3.95 Å, none of the Pu1–Pu1 pairs at 3.97 Å and all at 7.04 Å)", "energy_meV_per_magnetic_atom": -24}, {"order": "parallel spins", "energy_meV_per_magnetic_atom": -3.2}, {"order": "spins opposed in half of the Pu1–Pu2 pairs at 3.95 Å, none of the Pu1–Pu1 pairs at 3.97 Å and none at 7.04 Å", "energy_meV_per_magnetic_atom": 32}, {"order": "spins opposed in all of the Pu1–Pu2 pairs at 3.95 Å, none of the Pu1–Pu1 pairs at 3.97 Å and all at 7.04 Å", "energy_meV_per_magnetic_atom": 62}]}, "ground_state": {"method": "r²SCAN", "program": "dft", "energy_above_hull_meV_per_atom": 42}, "notes_on_the_results": {"notes": ["By their coarse meshes of k-points, the list's energies can be several meV off.", "Pu spins are parallel out to 6.90 Å, and opposed in all of the Pu1–Pu1 pairs at 7.03 Å and in all of the Pu1–Pu2 pairs at 7.03 Å. Ce spins are parallel out to 6.84 Å, and opposed in all of the Ce–Ce pairs at 7.03 Å and in none at 7.92 Å. The spins form (100) layers 3.3 Å apart, two up and two down.", "This is the lowest state found from 15 collinear starts. The list's distances and energies, per Ce or Pu atom, are from rougher runs with fewer k-points, on the structure relaxed from parallel spins. With the two compared states relaxed and with the full k-points, this state lies 6.6 meV per Ce or Pu atom below the state that is the list's zero. The list leaves out further states, from +48 up.", "In its magnetic order, a distortion shifts atoms by up to 0.02 Å, which is averaged out in the structure that is given.", "Spin–orbit coupling takes the ground state's density of states at the Fermi level from 0.47 to 0.70 per eV per atom. So large a change may come from a sharp peak, and is then unreliable."]}}